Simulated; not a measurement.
{"formula": "AcPdRuO6", "space_group": "P-31c", "property": "effective masses", "method": {"name": "r²SCAN without spin–orbit coupling or phonons, as the bare bands' conductivity masses, averaged over each edge's carriers at 300 K", "program": "The DFT code and BoltzTraP2 26.3.1"}, "notes": ["A carrier's mass is the harmonic mean over directions.", "The distance to the next band is the least at one k-point, among the states within 0.1 eV of the edge.", "Spin–orbit coupling on its heavy atoms can change the masses markedly.", "The moments are held in their order, which a real crystal may have lost at 300 K. Another order, even of nearly the same energy, can halve or double a heavy mass.", "Values are capped at 50 mₑ. A heavier mass is only rough, and the interpolation's noise can make it far too light.", "Coordinates of k are in the reciprocal axes of the conventional cell.", "The remaining notes are on the crystal's structure and ground state.", "The magnetic orders were compared without spin–orbit coupling, which is strong on Ru, and can change which is lowest.", "r²SCAN can choose the wrong magnetic order, or give one to a crystal that really has none."], "caution": "Some of these results are doubtful; see the notes after them.", "structure": {"cell": {"a": 5.214, "c": 10.753}, "sites": [["Pd", "2c", "1/3", "2/3", 0.25], ["Ac", "2b", 0, 0, 0], ["Ru", "2d", "2/3", "1/3", 0.25], ["O", "12i", 0.0068, 0.3745, 0.6488]], "relaxed_in": "r²SCAN", "starting_structure": "a calculated one from the Alexandria database"}, "values": {"electron_mass_mₑ": 19, "electron_masses_by_direction_mₑ": {"in the ab plane": 12, "along c": "over 50"}, "electron_density_of_states_mass_mₑ": 17, "effective_density_of_conduction_states_at_300_K_per_cm3": 1.7e+21, "conduction_bottom_at": "near k = (0.33, 0.33, 0.05)", "distance_to_the_next_conduction_band_of_its_spin_eV": 0.2, "hole_mass_mₑ": 9.9, "hole_masses_by_direction_mₑ": {"in the ab plane": 7.3, "along c": 33}, "hole_density_of_states_mass_mₑ": 12, "effective_density_of_valence_states_at_300_K_per_cm3": 1.1e+21, "valence_top_at": "near k = (0.33, 0.33, 0.35)", "distance_to_the_next_valence_band_of_its_spin_eV": 0.08}, "ground_state": {"method": "r²SCAN", "program": "dft", "energy_above_hull_meV_per_atom": 0, "magnetic_order": "antiferromagnetic"}, "notes_on_the_results": {"notes": ["The conduction band comes within 0.02 eV of its bottom at a point near k = (0.33, 0.33, 0.35) too.", "Electrons, whose edge lies at a point near k = (0.33, 0.33, 0.05): 12.5 mₑ in the ab plane and 480 along c, with a harmonic mean of 18.5. Their band comes within 0.02 eV of that edge at a point near k = (0.33, 0.33, 0.35), where the gap counts as direct. Their density-of-states mass, with all bands and valleys, is 16.9 mₑ. At the edge's own wavevector, the next band of its spin lies 0.29 eV higher. Among the states within 0.1 eV of the edge, that vertical distance falls to about 0.20 eV.", "The gap of these bands, 1.19 eV, is well under HSE06's, 2.51, so their edges may be other states than the real ones, or have other shapes.", "The remaining notes are on the crystal's structure and ground state.", "Without a U, the gap in r²SCAN of a compound with moments on an open d shell can be several times too narrow."], "on_the_method": {"known_error": "We have no test on magnets or on bands as narrow as its electrons' and holes', whose masses depend strongly on the functional, and whose real carriers often hop as small polarons."}}, "run_times": {"this_property": ["r²SCAN single point with band energies, 5 runs (18 atoms, 196 k-points, spin-polarised): from 29 s (bands at 2 k-points) to 4.0 min (bands at 320 k-points) on 16 vCPUs (Intel Xeon), summing to 10 min.", "BoltzTraP2, band interpolation and Boltzmann transport (18 atoms, 14 bands, 136 irreducible k-points): 6 s on 4 vCPUs (Intel Xeon).", "Together these used 2.7 vCPU-hours."]}}